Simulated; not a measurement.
{"property": "adsorption energy", "adsorbate": "SiMe3(NH2)", "adsorbate_name": "aminotrimethylsilane", "adsorbate_formula": "C3H11NSi", "surface": "bare Cu(111)", "series": ["Adsorption of trimethylsilyl compounds, Me3SiX, on bare Cu(111), changing the group X", "Adsorption of SiMe3(NH2) on the metals, nitrides and oxides that meet in selective deposition, changing the surface"], "definition": "The energy of the slab with one adsorbate, less those of the relaxed clean slab and the free adsorbate, so that a negative one means binding. It has no zero-point, thermal or spin–orbit term.", "method": "Plane-wave PAW DFT, with a dipole correction and Gaussian smearing of 0.2 eV, extrapolated to none. r²SCAN+rVV10 relaxed the slabs at a cutoff of 570 eV with a shifted 2×2 mesh, and their energies are single points with a shifted 4×4 mesh. rev-vdW-DF2 and vdW-DF2 each relaxed the lowest structure and its references again, with no search of its own (so a looser form may be lower in it) and with the slab scaled to its own lattice, at 510 eV (570 for vdW-DF2). The free adsorbate is in a box, at Γ with 0.01 eV of smearing, relaxed from a conformer that the learned potential OrbMol chose. The DFT code's cutoffs are the middle of a smooth edge, and its single points have its search for lower electronic states. The slab's runs have no spin.", "slab": "The slab was cut from the bulk crystal, with 4 atomic layers. The lowest 2 are held at the bulk's places. Its cell has 64 Cu, and one adsorbate on one side, which is 1.14 per nm².", "search": "The learned potential PET-MAD with D3 and another learned potential proposed poses from 240 starts and 48 further moves. DFT took a few steps in 7 trials, and went on to relax 3. The search was for the whole molecule, and didn't look for its reactions, whose products may lie much lower. Starts were put in contact, so a barrier may lie between the gas and a structure here.", "known_errors": "Against 16 measured energies of NH₃ and small organic molecules on Cu, Ag, Au and Pt, r²SCAN+rVV10 failed our check. It missed them by 0.22 eV on average (31% of their mean), always binding too strongly, and changes between like cases by 0.22 eV (42%). The other methods' errors in the energies were 11% in rev-vdW-DF2, 34% in vdW-DF2 and 55% in RPBE (4 cases). None of those adsorbates had Si. Against the RPA on its own structures, on Cu, Ru, Mo and TiN, r²SCAN+rVV10 bound molecules more strongly by 0.42 eV on average (44%, in 38 cases), and atoms and radicals by 0.45 eV (12%, in 17). rev-vdW-DF2 did so by 21% and 13%. In 70 random cases, two searches that were at least as thorough as this one differed by over 0.05 eV in five (by up to 1.2 eV, or about 50%), and in a sixth only one of them found a minimum with the molecule whole. So a lower structure is missed in a few per cent or more. In 25 cases, 1.3 to 2 times the area moved the energy by 0.02 eV on average (1%), and 0.19 at most. On ten metallic faces two more held layers moved CO's and O's energies by 0.06 eV on average (2%), and by 0.13 at most.", "adsorption_energy_eV": {"r²SCAN+rVV10": -1.01, "rev-vdW-DF2": -0.83, "vdW-DF2": -0.61}, "agreement": "The 3 functionals agree on the sign. They span 0.40 eV, or 40% of r²SCAN+rVV10's value.", "log10_of_the_desorption_rate_per_s": {"about": "Only an estimate, which takes the binding energy for the barrier. Its prefactor of 1e16 per second is assumed, and could be off by two or three powers of ten. Each 0.1 eV of error in the energy is about another, and r²SCAN+rVV10 mostly binds too strongly, so the true rate is probably higher, and may lie outside the range. A reaction may come first.", "150 °C": {"r²SCAN+rVV10": 4, "range_over_the_functionals": [4, 9]}, "300 °C": {"r²SCAN+rVV10": 7, "range_over_the_functionals": [7, 11]}}, "in_r²SCAN+rVV10": {"geometry": {"about": "A bond here is a distance within 0.4 Å of the sum of two covalent radii, or 0.3 Å with H.", "binding": "Its N is bonded to 1 Cu of the surface.", "bonds_to_the_surface": {"adsorbate N (which had bonds to 2 H and 1 Si) to surface Cu": {"ang": [2.12], "bond_index_ICOBI": [0.19]}}, "height_of_its_lowest_N_over_the_outermost_Cu_ang": 2.28, "its_most_changed_bonds_free_and_adsorbed_ang": {"Si–N": [[1.729, 1.792]], "Si–C": [[1.876, 1.857], [1.867, 1.857], [1.867, 1.869]], "N–H": [[1.008, 1.02], [1.008, 1.02]]}, "angles_free_and_adsorbed_deg": {"at its bonded N": [[109.6, 119.6, 119.6], [105.3, 111.1, 111.1]]}, "largest_move_in_the_slab_but_for_H_ang": {"Cu": 0.19}, "shortest_distance_to_its_periodic_images_ang": 5.2}, "parts_of_the_energy_eV": {"straining_the_slab": 0.09, "straining_the_adsorbate": 0.1, "between_its_periodic_images_without_the_slab": 0.0, "joining_the_two_in_those_shapes": -1.2}, "rVV10's_term_within_the_whole_eV": -0.43, "bader_charges_e": {"net_on_the_adsorbate's_atoms": 0.06, "at_its_closest_bonds_before_and_after": {"adsorbate N (which had bonds to 2 H and 1 Si)": [-1.55, -1.48], "surface Cu": [-0.03, 0.17]}}, "dipole_of_the_free_adsorbate_debye": 0.71, "work_function_clean_and_covered_eV": [4.93, 3.67], "d_band_centre_of_the_clean_site_from_the_fermi_level_eV": {"Cu": -2.6}, "structure": {"about": "In Å, from the slab's nearest atom, with z along the outward normal.", "cell_ang": [[10.07, 0.0, 0.0], [-5.035, 8.721, 0.0], [0.0, 0.0, 27.0]], "adsorbate": ["Si 0.85 -0.45 3.36", "C 2.45 0.48 3.15", "H 2.99 0.16 2.25", "H 2.29 1.56 3.08", "H 3.11 0.29 4.01", "C 0.08 -0.06 5.02", "H 0.73 -0.39 5.83", "H -0.88 -0.56 5.14", "H -0.07 1.02 5.14", "C 1.03 -2.28 3.15", "H 1.60 -2.53 2.24", "H 1.57 -2.71 4.00", "H 0.07 -2.79 3.08", "N -0.28 0.14 2.09", "H -0.46 1.14 2.19", "H -1.20 -0.31 2.19"], "nearest_atoms_of_the_slab": ["Cu 0.00 0.00 0.00", "Cu 1.26 -2.19 -0.20", "Cu 2.53 0.00 -0.21", "Cu -1.28 2.21 -0.22", "Cu -2.56 0.00 -0.22", "Cu -1.29 -2.19 -0.21", "Cu 1.25 2.21 -0.21", "Cu 2.51 -4.36 -0.19", "Cu 5.03 0.01 -0.19", "Cu 3.77 2.19 -0.19", "Cu 3.77 -2.18 -0.19", "Cu -0.01 -4.36 -0.19"]}}, "as_the_other_functionals_relaxed_it": {"rev-vdW-DF2": {"lattice_longer_by_percent": 1.3, "bond_from_its_N_to_Cu_ang": 2.15}, "vdW-DF2": {"lattice_longer_by_percent": 5.4, "bond_from_its_N_to_Cu_ang": 2.31}}, "orbital_levels_from_the_vacuum_eV": {"about": "An empty level within 1.2 eV of the vacuum is left out.", "r²SCAN+rVV10": {"free_adsorbate": {"highest_filled": -5.89}}}, "runs_below": "They are those on the slab with its adsorbate, and any that ran out of memory. The references' had like inputs, and are left out with their warnings. The first steps were stopped after six on purpose, which the DFT code can call a failure.", "run_times": ["relaxations with a learned potential, and not DFT (80 atoms): 21 s on one shared H100.", "search for poses with the learned potential PET-MAD-S 1.6.0 and D3 (80 atoms): 1,219 s on 16 vCPUs (AMD EPYC).", "r²SCAN+rVV10 first steps from several poses in the DFT code, 2 runs (80 atoms): 852 to 1,162 s each on 8 vCPUs (AMD EPYC).", "r²SCAN+rVV10 relaxation, 3 runs (80 atoms): 541 to 874 s each on 8 vCPUs (AMD EPYC, Intel Xeon).", "r²SCAN+rVV10 single point (80 atoms): 811 s on 16 vCPUs (AMD EPYC).", "rev-vdW-DF2 relaxation (80 atoms): 498 s on 8 vCPUs (AMD EPYC).", "rev-vdW-DF2 single point (80 atoms): 97 s on 16 vCPUs (AMD EPYC).", "vdW-DF2 relaxation (80 atoms): 696 s on 8 vCPUs (AMD EPYC).", "vdW-DF2 single point (80 atoms): 129 s on 16 vCPUs (AMD EPYC)."]}